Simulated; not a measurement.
{"material": "amorphous Nb₀.₆Hf₀.₄O₂.₃ on Si", "family": "amorphous insulators on silicon, germanium and other cubic channels", "design": {"channel": "Si", "host": "Nb", "guest": "Hf", "share": 0.4, "nitrogen": 0}, "what": "one cell of amorphous Nb₀.₆Hf₀.₄O₂.₃", "formula": "Hf12Nb18O69", "method": "Quenched from the melt with the learned potential PET-MAD, which also gave the vibrations, and relaxed with its cell in r²SCAN (our DFT code). The gap with vibrations is from one snapshot, so its difference from the gap at rest is noisy. A gap is at Γ. It passes over one filled level for every 20 anions, and up to as many empty ones that are spread over fewer than ten atoms. Our DFT code is version 0.2.0, and VASP is version 6.6.1, in our patched build r10. PET-MAD gives forces in two ways, as the gradient of its energy and by a quicker direct prediction, which needn't agree with it. This cell was quenched with the gradient, and the glasses in the method's own check against measurements with the direct forces. The optical permittivity is from r²SCAN in VASP.", "check_against_measurements": {"summary": "This method failed its check, against internal photoemission from one group on 12 channels and photoemission from seven groups on silicon. Between channels, a change in the insulator's conduction edge over the channel's valence edge was 0.68 eV off (root mean square), where 0.5 was allowed and predicting no change gives 0.70. A change of insulator was 0.69 eV off for electrons, against 0.64, and 0.87 for holes, against 0.92. Without silica, both were about twice as far off as predicting no change. Against internal photoemission, the conduction edges of insulators other than silica lay 0.5 eV too low on silicon, on average, and 0.5 eV too high on germanium. Barriers for holes were 0.7 eV too high on average, and Al₂O₃'s and HfO₂'s on silicon 0.9 to 2.3 eV too high. Nine of the alloy channels weren't compared, SiGe among them. The channel's gap, which the barrier for electrons subtracts, is unchecked, as are the density, the permittivity and the bonds.", "properties": {}}, "caveats": ["By our own rule, a cell is partly crystallised if its cations' strongest Bragg peak is over half a perfect crystal's. Glassy ones have 0.15 to 0.4 of it, and some lie between.", "The hybrid's gaps of these glasses can miss those of real films by about 2 eV either way. Silica's is 9.9 eV against a measured 8.9 (Afanas'ev and Stesmans, 2000)."], "quench_ps": 14.4, "partly_crystallised": false, "density_g_cm3": 5.449, "optical_permittivity_zz": 3.993, "gap_ev": {"r2scan": 3.583, "hse06": 4.647, "dielectric_dependent_pbe0": 5.418, "dielectric_dependent_pbe0_with_vibrations": 5.091}, "cations": {"Hf": {"anions_around": 6.417, "median_bond_angstrom": 2.106}, "Nb": {"anions_around": 5.556, "median_bond_angstrom": 1.97}}, "largest_force_left_ev_angstrom": 0.05, "structure_from_learned_potential": {"lattice_angstrom": [[11.545, 0.0, 0.0], [0.0, 11.545, 0.0], [0.0, 0.0, 11.545]], "sites_fractional": [["O", 0.29, 0.9225, 0.9864], ["Hf", 0.1017, 0.6519, 0.6178], ["Nb", 0.2427, 0.8921, 0.8304], ["O", 0.4733, 0.8759, 0.3734], ["O", 0.1729, 0.3734, 0.4684], ["O", 0.8485, 0.0212, 0.4958], ["O", 0.3049, 0.1728, 0.1164], ["Hf", 0.4738, 0.2027, 0.177], ["O", 0.107, 0.7363, 0.1745], ["O", 0.6476, 0.2182, 0.1498], ["Nb", 0.9832, 0.8406, 0.7563], ["O", 0.4436, 0.3188, 0.0207], ["O", 0.6399, 0.1182, 0.4623], ["O", 0.7824, 0.4707, 0.7232], ["O", 0.7567, 0.324, 0.5155], ["Nb", 0.745, 0.3276, 0.21], ["O", 0.0418, 0.3256, 0.7743], ["O", 0.9823, 0.6655, 0.766], ["Nb", 0.5259, 0.7611, 0.2713], ["O", 0.8927, 0.3565, 0.1535], ["O", 0.2017, 0.507, 0.2445], ["Nb", 0.2928, 0.2611, 0.9697], ["O", 0.2553, 0.2706, 0.8045], ["O", 0.9782, 0.0641, 0.0867], ["Nb", 0.5689, 0.0757, 0.9242], ["O", 0.1642, 0.7872, 0.7251], ["O", 0.8617, 0.3613, 0.9188], ["O", 0.1542, 0.1516, 0.9607], ["Nb", 0.9023, 0.978, 0.9733], ["O", 0.3848, 0.0886, 0.5666], ["Hf", 0.9911, 0.9356, 0.4951], ["O", 0.1703, 0.2115, 0.6182], ["O", 0.204, 0.3786, 0.0175], ["O", 0.6411, 0.8191, 0.1975], ["O", 0.5115, 0.0593, 0.0685], ["O", 0.119, 0.6392, 0.4403], ["O", 0.7604, 0.0595, 0.9628], ["Nb", 0.537, 0.825, 0.7089], ["O", 0.9647, 0.2245, 0.4855], ["O", 0.432, 0.1404, 0.8553], ["O", 0.9502, 0.8457, 0.3429], ["Nb", 0.7908, 0.1695, 0.4585], ["Hf", 0.0984, 0.1536, 0.785], ["O", 0.5674, 0.4872, 0.7207], ["O", 0.1997, 0.5118, 0.8122], ["Nb", 0.2171, 0.5178, 0.3931], ["Hf", 0.1802, 0.3888, 0.6659], ["O", 0.4958, 0.3783, 0.2348], ["Nb", 0.2419, 0.8219, 0.1077], ["O", 0.6452, 0.2263, 0.8995], ["O", 0.1813, 0.9532, 0.1866], ["Nb", 0.6762, 0.5815, 0.8179], ["O", 0.0336, 0.4938, 0.6385], ["O", 0.7829, 0.2378, 0.7141], ["Nb", 0.9539, 0.7646, 0.2055], ["O", 0.8139, 0.5818, 0.9095], ["O", 0.3866, 0.8495, 0.7785], ["O", 0.3866, 0.5313, 0.4192], ["O", 0.7033, 0.4365, 0.3267], ["O", 0.5927, 0.6528, 0.3891], ["Nb", 0.6652, 0.3599, 0.642], ["Hf", 0.8689, 0.5003, 0.0592], ["O", 0.1213, 0.2049, 0.2838], ["Nb", 0.5538, 0.4997, 0.3505], ["O", 0.0621, 0.9125, 0.8912], ["Hf", 0.3857, 0.1988, 0.6923], ["O", 0.8843, 0.6203, 0.1859], ["Nb", 0.8051, 0.2195, 0.8682], ["Hf", 0.5064, 0.4802, 0.0721], ["O", 0.0241, 0.5228, 0.9712], ["Hf", 0.4933, 0.0285, 0.4523], ["Hf", 0.138, 0.1101, 0.1406], ["Nb", 0.1997, 0.5492, 0.964], ["O", 0.8511, 0.8764, 0.8369], ["O", 0.8117, 0.1984, 0.3063], ["O", 0.3532, 0.5418, 0.0164], ["O", 0.5829, 0.941, 0.8378], ["Hf", 0.9496, 0.4864, 0.7995], ["O", 0.6693, 0.7278, 0.7543], ["O", 0.2037, 0.7166, 0.9724], ["Nb", 0.1121, 0.2024, 0.4486], ["O", 0.5755, 0.574, 0.939], ["O", 0.5628, 0.439, 0.5113], ["O", 0.9848, 0.7858, 0.583], ["O", 0.2526, 0.5565, 0.6021], ["Hf", 0.4297, 0.527, 0.5994], ["O", 0.1212, 0.0389, 0.4523], ["O", 0.4439, 0.1266, 0.3208], ["O", 0.5108, 0.5929, 0.2042], ["O", 0.4695, 0.6908, 0.6397], ["O", 0.2348, 0.0363, 0.7645], ["O", 0.9412, 0.1156, 0.8586], ["O", 0.5549, 0.2489, 0.6703], ["O", 0.0141, 0.9854, 0.6728], ["O", 0.8938, 0.8489, 0.0804], ["O", 0.5645, 0.9179, 0.5897], ["O", 0.6961, 0.448, 0.0928], ["O", 0.3597, 0.3677, 0.6418], ["O", 0.3742, 0.7775, 0.1778]]}, "structure_after_r2scan": {"lattice_angstrom": [[11.53, -0.049, -0.114], [-0.049, 11.096, -0.463], [-0.114, -0.463, 11.736]], "sites_fractional": [["O", 0.2746, 0.9403, 0.0069], ["Hf", 0.0996, 0.6416, 0.6093], ["Nb", 0.2473, 0.887, 0.8358], ["O", 0.3994, 0.8456, 0.4172], ["O", 0.1827, 0.3495, 0.4677], ["O", 0.842, 0.0094, 0.4738], ["O", 0.3117, 0.1853, 0.1118], ["Hf", 0.4697, 0.1915, 0.1861], ["O", 0.1371, 0.6783, 0.1227], ["O", 0.6282, 0.2203, 0.1052], ["Nb", 0.9813, 0.8423, 0.7494], ["O", 0.4348, 0.356, 0.0358], ["O", 0.6349, 0.1196, 0.4694], ["O", 0.7804, 0.4764, 0.7289], ["O", 0.7715, 0.3184, 0.5179], ["Nb", 0.7182, 0.3326, 0.199], ["O", 0.0368, 0.3195, 0.7731], ["O", 0.9783, 0.6685, 0.7615], ["Nb", 0.4996, 0.7698, 0.319], ["O", 0.8623, 0.355, 0.1393], ["O", 0.2186, 0.4631, 0.251], ["Nb", 0.3006, 0.2623, 0.963], ["O", 0.2554, 0.2722, 0.8003], ["O", 0.9971, 0.0766, 0.0832], ["Nb", 0.5803, 0.0959, 0.9456], ["O", 0.1639, 0.7916, 0.7154], ["O", 0.8621, 0.3766, 0.9128], ["O", 0.1657, 0.1546, 0.9561], ["Nb", 0.9085, 0.9863, 0.9731], ["O", 0.3859, 0.0898, 0.5638], ["Hf", 0.9867, 0.9245, 0.4899], ["O", 0.1472, 0.1983, 0.6126], ["O", 0.2144, 0.4025, 0.9992], ["O", 0.5968, 0.895, 0.324], ["O", 0.503, 0.0444, 0.0675], ["O", 0.1243, 0.6214, 0.4387], ["O", 0.7659, 0.0723, 0.971], ["Nb", 0.5396, 0.8342, 0.7122], ["O", 0.9672, 0.2017, 0.429], ["O", 0.4329, 0.1641, 0.8779], ["O", 0.981, 0.8342, 0.3286], ["Nb", 0.7838, 0.1619, 0.4387], ["Hf", 0.0963, 0.1414, 0.7731], ["O", 0.5668, 0.4829, 0.7255], ["O", 0.1668, 0.5168, 0.811], ["Nb", 0.2272, 0.4942, 0.3966], ["Hf", 0.1764, 0.3774, 0.6638], ["O", 0.5324, 0.3548, 0.263], ["Nb", 0.2683, 0.791, 0.0891], ["O", 0.6515, 0.2435, 0.8927], ["O", 0.15, 0.8963, 0.1696], ["Nb", 0.6685, 0.5944, 0.8234], ["O", 0.029, 0.4803, 0.6298], ["O", 0.7879, 0.2316, 0.71], ["Nb", 0.0011, 0.7736, 0.1819], ["O", 0.797, 0.6022, 0.9227], ["O", 0.3971, 0.8529, 0.8014], ["O", 0.3933, 0.5176, 0.4297], ["O", 0.7232, 0.4623, 0.3275], ["O", 0.5859, 0.6661, 0.4213], ["Nb", 0.673, 0.3544, 0.6428], ["Hf", 0.8491, 0.5082, 0.0566], ["O", 0.157, 0.1525, 0.2752], ["Nb", 0.5731, 0.5018, 0.3678], ["O", 0.0636, 0.9234, 0.8835], ["Hf", 0.3953, 0.1938, 0.7019], ["O", 0.9085, 0.6357, 0.1737], ["Nb", 0.8087, 0.2232, 0.8621], ["Hf", 0.4932, 0.5212, 0.0702], ["O", 0.0109, 0.5395, 0.969], ["Hf", 0.4901, 0.014, 0.4496], ["Hf", 0.1667, 0.0708, 0.1157], ["Nb", 0.1772, 0.5609, 0.9667], ["O", 0.8518, 0.883, 0.8311], ["O", 0.7633, 0.1986, 0.2887], ["O", 0.335, 0.6063, 0.0483], ["O", 0.5895, 0.9707, 0.8335], ["Hf", 0.9562, 0.4856, 0.7959], ["O", 0.6718, 0.7392, 0.7562], ["O", 0.2215, 0.7326, 0.9282], ["Nb", 0.1198, 0.1768, 0.4308], ["O", 0.5572, 0.6016, 0.9361], ["O", 0.5745, 0.4338, 0.5176], ["O", 0.9779, 0.7771, 0.5781], ["O", 0.2524, 0.5481, 0.6081], ["Hf", 0.4298, 0.5176, 0.6043], ["O", 0.1278, 0.0118, 0.4558], ["O", 0.4418, 0.1038, 0.3163], ["O", 0.5074, 0.5937, 0.2317], ["O", 0.4665, 0.6903, 0.6497], ["O", 0.244, 0.0333, 0.7668], ["O", 0.944, 0.119, 0.8636], ["O", 0.561, 0.2439, 0.6756], ["O", 0.0108, 0.9925, 0.6692], ["O", 0.9152, 0.8532, 0.0717], ["O", 0.5616, 0.917, 0.5912], ["O", 0.6769, 0.4737, 0.0956], ["O", 0.3596, 0.3567, 0.6445], ["O", 0.3999, 0.8032, 0.1796]]}, "run_times": ["r²SCAN and HSE06 on the channel's crystal in our DFT code (8 atoms): 26 s on 16 vCPUs (Intel Xeon).", "melt and quench of the insulator on the channel with PET-MAD, 10 runs (213 atoms): 526 to 1,252 s each on 16 vCPUs (AMD EPYC, Intel Xeon).", "r²SCAN relaxation of the stack in our DFT code, 10 runs (213 atoms): 160 to 534 s each on 16 vCPUs (AMD EPYC, Intel Xeon).", "melt, quench and vibrations of the glass with PET-MAD, on its energy's gradient, 6 runs (99 atoms): 2,327 to 3,731 s each on 4 vCPUs (AMD EPYC, Intel Xeon).", "r²SCAN relaxation of the glass in our DFT code, 6 runs (99 atoms): 388 to 841 s each on 16 vCPUs (AMD EPYC, Intel Xeon).", "levels of the glass in our DFT code, once with HSE06 and twice with dielectric-dependent PBE0, 6 runs (99 atoms): 376 to 937 s each on 16 vCPUs (AMD EPYC, Intel Xeon)."]}